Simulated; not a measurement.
{"formula": "MgMn2Ga2", "space_group": "P4/mbm", "property": "plasma frequency and Fermi velocity", "method": {"name": "r²SCAN", "program": "The DFT code and BoltzTraP2 26.3.1", "known_error": "In our tests on 28 metals, its plasma frequencies missed the measured ones by 13% in the median and were mostly too high, most of all in the magnets Fe and FeSn, at 1.7 and 2.6 times the measured."}, "notes": ["BoltzTraP2 interpolated the bands from 330 irreducible k-points. The sums over the Fermi surface are at 300 K, without spin–orbit coupling. The plasma frequency is Drude's, unscreened. All electrons are taken to have one mean free path λ, which isn't calculated. Correlations that make electrons heavier are left out.", "These are the figures of the magnetic order that is given, and can change much with that order.", "The remaining notes are on the crystal's structure and ground state.", "r²SCAN can give a metal moments that are too large, or that the real one lacks, and can choose the wrong order.", "r²SCAN's large moments on Mn made several metals' volumes over 5% too large in our tests."], "values": {"plasma_frequency_eV": 3.62, "rms_fermi_velocity_1e5_m_per_s": 6.4, "resistivity_times_mean_free_path_1e-16_ohm_m2": 26.5, "lowest_plasma_frequency_eV": 3.31, "highest_plasma_frequency_eV": 4.18, "resistivity_times_mean_free_path_along_best_axis_1e-16_ohm_m2": 18.8, "resistivity_times_mean_free_path_along_worst_axis_1e-16_ohm_m2": 33.2, "spin_polarisation_of_current_percent": 51}, "structure": {"cell": {"a": 7.249, "c": 2.998}, "sites": [["Mg", "2a", 0, 0, 0], ["Mn", "4h", 0.1769, 0.6769, 0.5], ["Ga", "4g", 0.3762, 0.8762, 0]], "relaxed_in": "r²SCAN", "starting_structure": "a calculated one from the Alexandria database"}, "ground_state": {"method": "r²SCAN", "program": "dft", "energy_above_hull_meV_per_atom": 35, "magnetic_order": "ferromagnetic"}, "notes_on_the_results": {"notes": ["The plasma frequency is 3.31 eV in the ab plane and 4.18 along c, with a root mean square of 3.62.", "The resistivity times λ is 33.2 × 10⁻¹⁶ Ω m² in the ab plane and 18.8 along c, with a harmonic mean of 26.5.", "The mean plasma frequency is 3.14 eV for the majority spin and 1.79 eV for the minority spin, which add in squares. In these sums the two spins have 0.10 and 0.09 states per eV and atom, with root-mean-square velocities of 7.81 and 4.52 × 10⁵ m/s. With one relaxation time, the current's spin polarisation is 51%, in favour of the majority spin."]}, "run_times": {"this_property": ["r²SCAN single point with band energies, 5 runs (10 atoms, 576 k-points, spin-polarised): from 18 s (bands at 147 k-points) to 47 s (bands at 60 k-points) on 16 vCPUs (AMD EPYC), summing to 2.4 min.", "BoltzTraP2, band interpolation and Boltzmann transport, 3 runs (10 atoms, 14 bands): from 9 s (60 irreducible k-points) to 12 s (147 irreducible k-points) on 4 vCPUs (AMD EPYC), summing to 31 s.", "Together these used 40 vCPU-minutes."]}}